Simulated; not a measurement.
{"formula": "PbCdI4", "space_group": "C2/m", "property": "effective masses", "method": {"name": "r²SCAN+rVV10 without spin–orbit coupling or phonons, as the bare bands' conductivity masses, averaged over each edge's carriers at 300 K", "program": "The DFT code and BoltzTraP2 26.3.1", "known_error": "Without spin–orbit coupling, masses in compounds of Tl, Pb, Bi, Po or At can be far off, and in our tests on two lead chalcogenides were about four times the measured ones or more."}, "notes": ["The layers lie in the bc plane.", "A carrier's mass is the harmonic mean over directions.", "The distance to the next band is the least at one k-point, among the states within 0.1 eV of the edge.", "Spin–orbit coupling on its heavy atoms can change the masses markedly.", "Coordinates of k are in the reciprocal axes of the conventional cell.", "The remaining notes are on the crystal's structure and ground state.", "Without spin–orbit coupling, the gap in r²SCAN+rVV10 of a halide of Tl or Pb is typically about 10% too narrow.", "With spin–orbit coupling a gap in r²SCAN+rVV10 is usually too narrow, so it needn't be nearer the real one than the gap without."], "caution": "Some of these results are doubtful; see the notes after them.", "structure": {"cell": {"a": 15.826, "b": 4.379, "c": 7.738, "beta": 118.32}, "sites": [["Pb", "2a", 0, 0, 0], ["Cd", "2d", 0, 0.5, 0.5], ["I", "4i", 0.1258, 0, 0.7733], ["I", "4i", 0.3697, 0, 0.6823]], "relaxed_in": "r²SCAN+rVV10", "starting_structure": "a calculated one, made by putting other elements into a structure from the Materials Project or the Crystallography Open Database and relaxing it with the learned potential PET-OMat"}, "values": {"electron_mass_mₑ": 0.46, "electron_masses_by_direction_mₑ": {"along b": 0.33, "at 3° from the normal to the ab plane": 0.44, "at 3° from a": 0.81}, "electron_mass_within_layers_mₑ": 0.39, "electron_density_of_states_mass_mₑ": 0.5, "effective_density_of_conduction_states_at_300_K_per_cm3": 8.8e+18, "conduction_bottom_at": "Γ", "distance_to_the_next_conduction_band_eV": 0.63, "hole_mass_mₑ": 0.94, "hole_masses_by_direction_mₑ": {"at 10° from the normal to the ab plane": 0.57, "at 10° from a": 1.4, "along b": 1.4}, "hole_mass_within_layers_mₑ": 0.85, "hole_density_of_states_mass_mₑ": 1.2, "effective_density_of_valence_states_at_300_K_per_cm3": 3.3e+19, "valence_top_at": "zone-boundary point k = (0, 0, 0.5)", "distance_to_the_next_valence_band_eV": 0.51}, "ground_state": {"method": "r²SCAN+rVV10", "program": "dft", "energy_above_hull_meV_per_atom": 16, "magnetic_order": "none"}, "notes_on_the_results": {"notes": ["With spin–orbit coupling the conduction bottom is at the zone-boundary point k = (1, 0, −0.5), so the electrons' masses may differ from these."]}, "run_times": {"this_property": ["r²SCAN+rVV10 single point with band energies (6 atoms, 48 k-points, bands at 72 k-points): 42 s on 4 vCPUs (Intel Xeon).", "r²SCAN+rVV10 single point with band energies, 4 runs (6 atoms, 48 k-points): from 10 s (bands at 292 k-points) to 18 s (bands at 320 k-points) on 16 vCPUs (Intel Xeon), summing to 51 s.", "BoltzTraP2, band interpolation and Boltzmann transport (6 atoms, 2 bands, 584 irreducible k-points): 5 s on 4 vCPUs (Intel Xeon).", "Together these used 17 vCPU-minutes."]}}